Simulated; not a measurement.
{"formula": "La6GeP2Se3", "space_group": "C2/m", "property": "relaxed structure and formation energy", "method": {"name": "r²SCAN+rVV10", "program": "dft"}, "notes": ["A learned potential took the relaxation's first steps, and DFT finished it. No distortion of lower symmetry was looked for, except any that an order of spins or orbitals brings, so the crystal may be unstable against one.", "The hull is built from a list of measured and predicted phases of these elements, in the same method. Most of those were relaxed by a learned potential and then loosely by DFT, which in a few left the potential's cell as it was.", "The states at the Fermi level are averaged over about 0.1 eV.", "A label such as La1 counts that element's sites, in the structure's order.", "Our list of phases has no other structure of this formula, so none was compared."], "structure": {"cell": {"a": 18.858, "b": 4.307, "c": 8.661, "beta": 103.74}, "sites": [["La", "4i", 0.1644, 0, 0.0922], ["La", "4i", 0.1701, 0, 0.5745], ["La", "4i", 0.4967, 0, 0.7546], ["Ge", "2a", 0, 0, 0], ["P", "4i", 0.3321, 0, 0.6648], ["Se", "2c", 0, 0, 0.5], ["Se", "4i", 0.3332, 0, 0.1678]], "relaxed_in": "r²SCAN+rVV10", "before_relaxation": {"source": "a calculated one from the Alexandria database", "space_group": "C2/m", "cell": {"a": 18.914, "b": 4.323, "c": 8.672, "beta": 103.73}, "sites": [["La", "4i", 0.1648, 0, 0.0929], ["La", "4i", 0.1704, 0, 0.5741], ["La", "4i", 0.4965, 0, 0.7538], ["Ge", "2a", 0, 0, 0], ["P", "4i", 0.3321, 0, 0.6647], ["Se", "2c", 0, 0, 0.5], ["Se", "4i", 0.3333, 0, 0.1679]]}}, "values": {"formation_energy_eV_per_atom": -1.982, "energy_above_hull_meV_per_atom": 2, "cohesive_energy_eV_per_atom": 5.7, "band_gap_eV": 0.0, "states_at_fermi_level_per_eV_per_atom": 0.34, "unenhanced_sommerfeld_coefficient_mJ_per_K2_per_mol_of_atoms": 0.79, "density_g_per_cm3": 5.86, "volume_Å3_per_atom": 28.48, "magnetic_order": "none", "dimensions_of_bonding": 3, "is_polar": false, "nearest_neighbours_Å": {"La–P": 2.97, "La–Ge": 3.01, "La–Se": 3.09}, "neighbours": {"La1": "2 P at 3.00 Å, 1 Ge at 3.01 Å and 3 Se (1 at 3.09 and 2 at 3.12 Å)", "La2": "3 P (1 at 2.97 and 2 at 2.98 Å) and 3 Se (2 at 3.11 and 1 at 3.12 Å) [LaP₃Se₃ octahedron]", "La3": "1 P at 3.02 Å, 2 Ge at 3.02 Å and 3 Se (2 at 3.09 and 1 at 3.12 Å) [LaPSe₃, with angles of 88, 91 and 178°]", "Ge": "6 La (2 at 3.01 and 4 at 3.02 Å) [octahedron]", "P": "6 La at 2.97 to 3.02 Å", "Se1 and Se2": "6 La at 3.09 to 3.12 Å"}, "lowest_mixture_of_other_formulas": [{"formula": "La3GeSe2", "space_group": "Immm", "share_of_atoms": 0.5, "formation_energy_eV_per_atom": -1.928, "structure_is_from": "OQMD"}, {"formula": "La3P2Se", "space_group": "P-3m1", "share_of_atoms": 0.5, "formation_energy_eV_per_atom": -2.04, "structure_is_from": "OQMD"}], "energy_above_that_mixture_meV_per_atom": 2}, "notes_on_the_results": {"notes": ["Through its 2 P and 3 Se, La1 shares edges with 8 La, and corners with 9 La (La–P/Se–La 88 to 180°). Through its 3 P and 3 Se, La2 shares edges with 12 La, and corners with 6 La (La–P/Se–La 179 to 180°). Through its 1 P and 3 Se, La3 shares edges with 5 La, and corners with 10 La (La–P/Se–La 88 to 180°). That count leaves out Ge.", "The formation energy is relative to double hcp La, diamond Ge, black P (measured enthalpies usually start from red P or else from white P, which lies higher) and trigonal Se.", "The relaxed crystal is itself among the listed phases, one from Alexandria.", "No lower state came from starting with parallel spins."], "on_the_method": {"known_error": "On compounds with a large volume per atom in our tests, it missed measured formation enthalpies by 0.06 eV per atom and volumes by 1.7% on average. Its competing phases and elements may have used any of our builds. Put on one zero, their energies agreed within 0.13 meV per atom in nine of ten, but about one magnetic run in fifty ended in another state."}}, "run_times": {"relaxation_and_ground_state": ["The learned potential PET-MAD, first guess at the structure, which DFT may not use (12 atoms): 12 s on 4 vCPUs (AMD EPYC).", "r²SCAN+rVV10 single point (12 atoms, 36 k-points, spin-polarised): 25 s on 4 vCPUs (AMD EPYC).", "r²SCAN+rVV10 single point, 4 runs (12 atoms): from 8 s (96 k-points, light settings) to 18 s (288 k-points) on 16 vCPUs (AMD EPYC), summing to 52 s.", "r²SCAN+rVV10 relaxation (12 atoms, 135 k-points, 5 steps): 20 s on 16 vCPUs (AMD EPYC).", "r²SCAN+rVV10 single point with band energies (12 atoms, 135 k-points, bands at 196 k-points): 24 s on 16 vCPUs (AMD EPYC).", "Together these used 28 vCPU-minutes."]}}